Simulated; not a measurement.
{"title": "A matched pair for the selective deposition of Mo: MoCl₅, with aniline as the inhibitor, on O-covered W and on SiO₂", "precursor": "MoCl₅ [molybdenum pentachloride]", "inhibitor": "aniline", "series": ["Selective deposition: MoCl₅ [molybdenum pentachloride], after aniline, on two surfaces. The first is each member in turn, and the second is amorphous SiO₂ with 4.1 OH per nm²"], "method": "Plane-wave PAW DFT, on periodic slabs. Learned potentials quenched any glass and proposed the poses and paths, and r²SCAN+rVV10 refined the lowest, so it gives the structures, bond lengths and charges. The other functionals' energies are single points on those structures, with hybrids only where the slab has a gap. A lower pose or path may exist, and only a few sorts of first reaction were searched. On a layer those were up to three sorts at what is left of the surface, and one attack on the inhibitor.", "known_errors": "Such calculations failed our test of whether they predict a measured selectivity. A kinetic rule, which we fixed beforehand, turned their energies into a call of growth on one surface, on the other, or with no selectivity. It was right for 22 of 50 published cases (44%), where always saying “no selectivity” is right for 25. Of the 25 selective cases it got 6 and had 3 backwards, and it called 9 of the other 25 selective. Where all the functionals agreed it was right for 19 of 38. On 24 further cases it got 11, as does that same guess. This tests the slabs, the energies and that rule together, and says nothing of any one energy's accuracy. The simpler comparisons of rates that are given here weren't tested themselves, and neither they nor the methods' agreement should be read as a forecast of whether or where a film grows. Each surface is one small, ideal patch, which is taken to stay as it is. A rate is that of the most reactive site that was found, however scarce, so a face with few such sites can seem as reactive as one with many. Steps, grain boundaries, dirt, later reactions, the precursor's decomposition in the gas and the growth of nuclei are left out, so a ratio of first steps' rates isn't a film's selectivity. This method's transition states missed our check against measurements: r²SCAN+rVV10 put 18 of 19, mostly of small molecules on silicon and metals, lower against the gas than experiments do, and was off by 0.38 eV on average (76% of their mean size, or 3.7 decades in a rate at 250 °C), and rev-vdW-DF2 by 0.30 eV (59%). A second check judged r²SCAN+rVV10's mean errors by pass marks that we fixed beforehand. Its measurements are mostly of small molecules, and its desorptions mostly of weakly bound ones, near 200 K. The 55 free-energy barriers to desorption from metals were 22% off, mostly too high, which passes, but is no better than guessing one value for all (rev-vdW-DF2 was 30% off, mostly too low, and misses). Without Au and Ag r²SCAN+rVV10's error is 32%, which would miss. The 31 on bare oxides and graphite were 18% off, which passes (rev-vdW-DF2 was 29% off, and misses). The 20 prefactors of desorption were 1.5 decades off, mostly too high, which only just passes, but is no better than guessing one value for all. The 16 free-energy barriers to a first reaction on metals were 26% off, mostly too low, which misses (rev-vdW-DF2 was 26% off, mostly too low, and misses). The 14 free-energy barriers to a layer's decomposition on metals were 51% off, mostly too high, which misses, and is no better than guessing one value for all (rev-vdW-DF2 was 50% off, and misses). The worst was four times too high, in a perfect layer that left its fragments no free site, and 3 more layers gave no value. The 10 chances that a precursor reacts at a collision were 4.2 decades off, too high in 8, which misses, and is no better than guessing one value for all (rev-vdW-DF2 was 4.0 decades off, too high in 8, and misses). About half of those references are our estimates from the dose that saturates a face, whereas the calculation is for its best site. The 12 chances that H₂ or CH₄ reacts at a collision with a metal were 1.6 decades off, too high in 12, which passes (rev-vdW-DF2 was 1.0 decades off, too high in 10, and passes). The 43 full layers' densities were 27% off, which misses. On metals the outcome was right for 42 of 43 molecules that react on heating, and 18 of 27 that leave whole, which misses. Another 5 of its slowest cases hadn't ended. No rate was checked for a precursor of Mo, Ru or Hf, on a native oxide, or for any precursor on a layer. The SiO₂ slab isn't in its lowest form. The values here count from the slab as it was prepared, unless they say otherwise.", "definitions": "Energies are electronic ones, in eV, with no zero-point term. A binding energy, a top and a reaction energy count from the surface and the molecule apart, and are negative where they lie lower. A reaction's top is its highest saddle, or what stands in for one, and its products may lie higher still. Its barrier is that top above the whole molecule's bound state, as it's given. No barrier was searched between that state and the gas or a path's start, so the desorption barrier is taken as the binding's size. A reaction's values are those of the site where its path was followed, and its product may lie lower at another. A table of the fastest reaction's rates takes each method's own fastest at each temperature. But on a layer each reaction's way in from the gas was followed too, and gives the top where it's the harder step. A star marks what is bound to the surface, and ·H a molecule or ligand that has taken up a hydrogen.", "rates": {"about": "Rates are by transition-state theory, from each named method's energies on r²SCAN+rVV10's structures, with a value for each temperature. The spread is the range of the methods' logarithms. rev-vdW-DF2 and optB88-vdW are close kin, so their agreement shows little. Gases are ideal, with their translation, rigid rotation, symmetry number and spin. Calculated vibrations are r²SCAN+rVV10's harmonic ones, of the whole molecule and of the surface's light atoms that it engages. A small imaginary one counts as real, and any under 50 cm⁻¹ is raised to that. Vibrations from the clean face are r²SCAN+rVV10's harmonic ones for the same sort of state without the inhibitor, so they leave out any entropy that crowding takes. Estimated vibrations come from a rule of ours, which turns a gas's rigid motions into soft vibrations and is fitted to calculated ones, so their prefactors are only typical ones. On 919 calculated states, most of them outside that fit, it misses the free energy's thermal part by 12% on average (about 13-fold in a rate at 280 °C), and by far more with bulky ligands, so it's shifted to match a like calculated state where there is one. Every site is taken to cover 0.2 nm², to match the calculated one, to ignore its neighbours and to trap each molecule that strikes it while it's empty. Desorption follows from that by detailed balance. “At once” marks a constant over kT/h, about 10¹³ s⁻¹, where this theory fails and no spread is given. A reaction's rate is how fast an unreacted site is converted for good, if that were its only reaction. A product can fall back until its by-product leaves, or until a further step uses it up, which is assumed to take a second. Only the time that a site spends unreacted is counted, so a rate can exceed that step's. A reaction with no barrier, whose product lies below the bound molecule, is taken straight from the gas, with no wait as that molecule, so its rate is an upper limit. An H atom that splits off an arriving molecule on a metal is assumed not to return. The rate includes the wait for a molecule, so it can't exceed the collisions, and methods that all reach that limit may still differ on the barrier. Tunnelling, other conformers and a weakly bound molecule's free gliding are left out, so the spread isn't the whole error. These are single steps on an ideal face, and not rates of growth.", "celsius": [250, 400, 550], "pressures_Pa": {"precursor": 10, "inhibitor": 100}}, "surfaces": {"O-covered W": {"is": "W(110), with half a layer of O in threefold hollows (2×1)", "work_function_eV": {"r²SCAN+rVV10": 5.13}}, "SiO₂": {"is": "amorphous SiO₂ with 4.1 OH per nm²", "note": "This is one patch of 1.5 nm² of one glass, whose sites differ from each other and from other patches'. It has strained small rings, and hollows about 5 Å deep.", "slab's_band_edges_from_the_vacuum_eV": {"r²SCAN+rVV10": {"highest_filled": -8.15, "lowest_empty": -1.93}, "HSE06-D3(BJ)": {"highest_filled": -9.09, "lowest_empty": -1.75}}}}, "precursor_on_the_clean_surfaces": {"O-covered W": {"cell": "1.13 nm², 72 atoms before the gas, 3×3 k-points and 540 eV", "whole_molecule": {"held_by": "3 bonds between its Cl and the face's W", "shortest_distances_Å": {"its Cl to the face's W": 2.52}, "its_most_stretched_bond": "Mo–Cl, by 20%", "bader_charge_of_the_bound_molecule_e": -0.66, "binding_energy_eV": {"r²SCAN+rVV10": -2.44, "rev-vdW-DF2": -1.87, "optB88-vdW": -1.98, "spread": "0.57 eV (23%)"}, "vibrations": "calculated", "desorption": {"log10_prefactor_per_second_at_400_C": 17.0, "log10_rate_constant_per_second": {"r²SCAN+rVV10": [-5.1, -0.2, 2.9], "rev-vdW-DF2": [0.4, 4.1, 6.4], "optB88-vdW": [-0.7, 3.3, 5.7], "spread": [5.5, 4.3, 3.5]}}}, "fastest_reaction_by_r²SCAN+rVV10_at_400_C": {"equation": "MoCl₅ → MoCl₄* + Cl* (one of its paths)", "doubts": ["Some of these results are doubtful; see the notes after them."], "sort": "a reaction in which its Mo–Cl bond parts", "bader_charge_of_the_gas's_atoms_at_its_end_e": -0.79, "reaction_energy_eV": {"r²SCAN+rVV10": -3.96, "rev-vdW-DF2": -3.19, "optB88-vdW": -3.28, "spread": "0.77 eV (19%)"}, "vibrations": "calculated", "notes_on_the_results": {"doubts": ["No barrier was found on the path to its product, so its rate is an upper limit."]}}, "log10_rate_of_the_fastest_reaction_per_site_per_second": {"r²SCAN+rVV10": [4.1, 4.1, 4.0], "rev-vdW-DF2": [4.1, 4.1, 4.0], "optB88-vdW": [4.1, 4.1, 4.0], "spread": [0.0, 0.0, 0.0]}, "other_reactions": [{"equation": "MoCl₅ → MoCl₄* + Cl* (one of its paths)", "doubts": ["Some of these results are doubtful; see the notes after them."], "r²SCAN+rVV10": {"top_eV": -2.37, "reaction_energy_eV": -3.87}, "notes_on_the_results": {"doubts": ["Its saddle is very loose, or another motion's."]}}]}, "SiO₂": {"cell": "1.45 nm², 101 atoms before the gas, 1×1 k-points and 540 eV", "whole_molecule": {"held_by": "1 bond between its Mo and the face's O and 1 hydrogen bond between its Cl and the face's H", "shortest_distances_Å": {"its Mo to the face's O": 2.28, "its Cl to the face's H": 2.11}, "bader_charge_of_the_bound_molecule_e": -0.04, "binding_energy_eV": {"r²SCAN+rVV10": -1.08, "rev-vdW-DF2": -0.9, "optB88-vdW": -1.18, "HSE06-D3(BJ)": -1.15, "spread": "0.28 eV (26%)"}, "vibrations": "calculated", "desorption": {"log10_prefactor_per_second_at_400_C": 17.6, "log10_rate_constant_per_second": {"r²SCAN+rVV10": [8.3, 10.4, 11.7], "rev-vdW-DF2": [10.0, 11.7, 12.8], "optB88-vdW": [7.4, 9.7, 11.1], "HSE06-D3(BJ)": [7.6, 9.9, 11.3], "spread": [2.6, 2.0, 1.7]}}}, "fastest_reaction_by_r²SCAN+rVV10_at_400_C": {"equation": "O–H* + MoCl₅ → O–MoCl₄* + HCl", "doubts": ["Some of these results are doubtful; see the notes after them."], "sort": "exchange of its Cl with the face's O–H", "lengths_at_its_top_Å": {"O–H, parting": 1.83, "H–Cl, forming": 1.31, "Mo–O, forming": 1.96}, "barrier_eV": {"r²SCAN+rVV10": 0.66, "rev-vdW-DF2": 0.6, "optB88-vdW": 0.56, "HSE06-D3(BJ)": 0.64, "spread": "0.10 eV (15%)"}, "top_eV": {"r²SCAN+rVV10": -0.41, "rev-vdW-DF2": -0.31, "optB88-vdW": -0.62, "HSE06-D3(BJ)": -0.51, "spread": "0.31 eV (76%)"}, "reaction_energy_with_the_by_product_in_the_gas_eV": {"r²SCAN+rVV10": -0.2, "rev-vdW-DF2": -0.15, "optB88-vdW": -0.4, "HSE06-D3(BJ)": -0.35, "spread": "0.25 eV (125%)"}, "the_same_with_the_product_settled_to_a_lower_form_which_the_rates_do_not_use_eV": {"r²SCAN+rVV10": -0.67, "rev-vdW-DF2": -0.5, "optB88-vdW": -0.65, "HSE06-D3(BJ)": -0.72, "spread": "0.22 eV (33%)"}, "desorption_barrier_of_the_by_product_eV": {"r²SCAN+rVV10": 0.34, "rev-vdW-DF2": 0.31, "optB88-vdW": 0.4, "HSE06-D3(BJ)": 0.37, "spread": "0.09 eV (26%)"}, "vibrations": "calculated", "log10_prefactor_per_second_at_400_C": 13.3, "notes_on_the_results": {"doubts": ["Another proposed path, which might be lower, came to nothing in DFT."]}}, "log10_rate_of_the_fastest_reaction_per_site_per_second": {"r²SCAN+rVV10": [3.1, 2.3, 1.8], "rev-vdW-DF2": [2.2, 1.6, 1.2], "optB88-vdW": [4.1, 3.7, 3.1], "HSE06-D3(BJ)": [3.8, 3.0, 2.4], "spread": [1.9, 2.1, 1.9]}, "other_reactions": [{"equation": "MoCl₅ → MoCl₄* + Cl*", "no_result": "DFT followed it, but its top, its product or its rate was unsound, so its values are left out. As calculated it wasn't clearly faster than those that are given, though it might be."}]}}, "inhibitor_on_the_clean_surfaces": {"O-covered W": {"cell": "1.13 nm², 72 atoms before the gas, 3×3 k-points and 540 eV", "whole_molecule": {"held_by": "1 bond between its N and the face's W", "shortest_distances_Å": {"its N to the face's W": 2.38}, "its_most_stretched_bond": "N–C, by 4%", "bader_charge_of_the_bound_molecule_e": 0.15, "binding_energy_eV": {"r²SCAN+rVV10": -1.35, "rev-vdW-DF2": -1.18, "optB88-vdW": -1.31, "spread": "0.17 eV (13%)"}, "vibrations": "calculated", "desorption": {"log10_prefactor_per_second_at_400_C": 17.8, "log10_rate_constant_per_second": {"r²SCAN+rVV10": [6.2, 8.8, 10.4], "rev-vdW-DF2": [7.9, 10.1, 11.5], "optB88-vdW": [6.6, 9.1, 10.7], "spread": [1.7, 1.3, 1.1]}}}, "fastest_reaction_by_r²SCAN+rVV10_at_400_C": {"equation": "aniline → NHPh* + H*, by N–H scission, with the H going to the face's O", "doubts": ["Some of these results are doubtful; see the notes after them."], "sort": "scission of its N–H bond at the face's O", "lengths_at_its_top_Å": {"N–H, parting": 1.47, "H–O, forming": 1.08}, "bader_charge_of_the_gas's_atoms_at_its_end_e": 0.17, "barrier_eV": {"r²SCAN+rVV10": 0.92, "rev-vdW-DF2": 0.88, "optB88-vdW": 0.91, "spread": "0.04 eV (4%)"}, "reaction_energy_eV": {"r²SCAN+rVV10": -0.84, "rev-vdW-DF2": -0.61, "optB88-vdW": -0.67, "spread": "0.23 eV (27%)"}, "vibrations": "calculated and estimated", "log10_prefactor_per_second_at_400_C": 12.7, "notes_on_the_results": {"doubts": ["By r²SCAN+rVV10 at 400 °C its H could return within a second, so its rate holds only if that H is carried off.", "Its reaction energy is that of a lower form of the product, to which no way was calculated."]}}, "log10_rate_of_the_fastest_reaction_per_site_per_second": {"r²SCAN+rVV10": [4.3, 3.4, 2.8], "rev-vdW-DF2": [3.1, 2.4, 2.0], "optB88-vdW": [3.9, 3.0, 2.5], "spread": [1.2, 1.0, 0.8]}, "other_reactions": [{"equation": "aniline → C₆H₆N* + H*, by C–H scission, on the face's metal atoms", "doubts": ["Some of these results are doubtful; see the notes after them."], "r²SCAN+rVV10": {"reaction_energy_eV": -1.36}, "notes_on_the_results": {"doubts": ["Its reaction energy is that of a lower form of the product, to which no way was calculated."]}}, {"equation": "aniline → NHPh* + H*, by N–H scission, on the face's metal atoms", "r²SCAN+rVV10": {"reaction_energy_eV": -1.94}}, {"equation": "aniline → C₆H₆N* + H*, by C–H scission, with the H going to the face's O", "r²SCAN+rVV10": {"reaction_energy_eV": -0.38}, "notes_on_the_results": {"doubts": ["At 400 °C its product mostly falls back."]}}]}, "SiO₂": {"cell": "1.45 nm², 101 atoms before the gas, 1×1 k-points and 540 eV", "whole_molecule": {"held_by": "1 hydrogen bond between its N and the face's H", "shortest_distances_Å": {"its N to the face's H": 1.73}, "bader_charge_of_the_bound_molecule_e": 0.11, "binding_energy_eV": {"r²SCAN+rVV10": -1.13, "rev-vdW-DF2": -1.03, "optB88-vdW": -1.3, "HSE06-D3(BJ)": -1.16, "ωB97M-V": -1.17, "spread": "0.27 eV (24%)"}, "vibrations": "calculated", "desorption": {"log10_prefactor_per_second_at_400_C": 17.1, "log10_rate_constant_per_second": {"r²SCAN+rVV10": [7.5, 9.6, 11.0], "rev-vdW-DF2": [8.5, 10.4, 11.6], "optB88-vdW": [5.8, 8.4, 9.9], "HSE06-D3(BJ)": [7.2, 9.4, 10.8], "ωB97M-V": [7.1, 9.4, 10.8], "spread": [2.7, 2.0, 1.7]}}}, "fastest_reaction_by_r²SCAN+rVV10_at_400_C": {"equation": "OH* + aniline → NHPh* + H₂O", "doubts": ["Some of these results are doubtful; see the notes after them."], "sort": "condensation of its N–H with the face's O–H group", "lengths_at_its_top_Å": {"N–H, parting": 1.34, "O–H, parting": 1.34, "Si–N, forming": 1.85, "H–O, forming": 1.18}, "barrier_eV": {"r²SCAN+rVV10": 1.66, "rev-vdW-DF2": 1.54, "optB88-vdW": 1.68, "HSE06-D3(BJ)": 1.67, "ωB97M-V": 1.8, "spread": "0.26 eV (16%)"}, "desorption_barrier_of_the_by_product_eV": {"r²SCAN+rVV10": 0.5, "rev-vdW-DF2": 0.38, "optB88-vdW": 0.46, "HSE06-D3(BJ)": 0.39, "ωB97M-V": 0.47, "spread": "0.12 eV (24%)"}, "vibrations": "calculated", "log10_prefactor_per_second_at_400_C": 11.8, "notes_on_the_results": {"doubts": ["An approximate top stands in for its transition state, so its rate is rough.", "Its top is a saddle that a separate search of ours found, and wasn't converged again here."]}}, "log10_rate_of_the_fastest_reaction_per_site_per_second": {"r²SCAN+rVV10": [-4.9, -3.9, -3.2], "rev-vdW-DF2": [-4.7, -3.7, -3.1], "optB88-vdW": [-3.6, -2.8, -2.3], "HSE06-D3(BJ)": [-4.7, -3.7, -3.1], "ωB97M-V": [-5.9, -4.7, -3.8], "spread": [2.3, 1.9, 1.5]}, "other_reactions": [{"equation": "aniline → NHPh* + H*, by N–H scission, opening one of the face's Si–O bonds", "r²SCAN+rVV10": {"reaction_energy_eV": -0.46}, "notes_on_the_results": {"doubts": ["At 400 °C its product mostly falls back."]}}]}}, "inhibitor_layers": {"O-covered W": {"form": "a layer of C₆H₆N from aniline, held by N–W bonds (aniline → C₆H₆N* + ½ H₂)", "molecules_in_the_cell": 6, "molecules_per_nm2": 3.5, "height_Å": 4.8, "bonds_to_the_face": {"N–W": {"for_each_molecule": 2.0, "mean_Å": 2.19}}, "share_of_the_face_hidden_from_above": 0.97, "widest_opening_from_above_Å": 0.4, "widest_opening_with_one_missing_Å": 4.4, "energy_of_adding_the_first_eV": {"r²SCAN+rVV10": -1.37, "rev-vdW-DF2": -1.18, "optB88-vdW": -1.26, "spread": "0.19 eV (14%)"}}, "SiO₂": {"form": "a layer of C₆H₆N from aniline, held by N–Si bonds, in place of some of the face's OH (aniline + OH* → C₆H₆N* + H₂O)", "molecules_in_the_cell": 5, "molecules_per_nm2": 3.4, "height_Å": 3.9, "bonds_to_the_face": {"N–Si": {"mean_Å": 1.7}}, "hydrogen_bonds": {"the face's O–H to its N": {"for_each_molecule": 0.2, "mean_Å": 1.78}, "its N–H to the face's O": {"for_each_molecule": 0.2, "mean_Å": 2.17}}, "share_of_the_face_hidden_from_above": 0.81, "widest_opening_from_above_Å": 3.2, "widest_opening_with_one_missing_Å": 4.3, "energy_of_adding_the_first_eV": {"r²SCAN+rVV10": 0.11, "rev-vdW-DF2": 0.12, "optB88-vdW": -0.07, "HSE06-D3(BJ)": -0.05, "ωB97M-V": 0.0, "spread": "0.19 eV (173%)"}, "notes_on_the_results": {"doubts": ["By r²SCAN+rVV10 this form wouldn't be taken up in 100 s at 100 Pa and then stay for a second, between 100 and 300 °C, so the layer may not form.", "At 200 °C, with the inhibitor at 100 Pa and what it gives off at 0.1 Pa, this layer's free energy is about 0.4 eV a cell above that of a layer of 1 molecule, by r²SCAN+rVV10 and a lone molecule's thermal terms. So it would fill only with more of the inhibitor, or less of that gas."]}}}, "precursor_on_a_full_layer": {"O-covered W": {"cell": "1.70 nm², with 186 atoms in the slab and its layer, 2×2 k-points and a cutoff of 540 eV", "doubts": ["Some of these results are doubtful; see the notes after them."], "whole_molecule": {"held_by": "the charge that it has traded with the surface, with no bond or hydrogen bond, going by distances", "shortest_distances_Å": {"its Cl to an inhibitor's H": 2.69}, "height_of_its_Mo_above_the_undisturbed_layer's_highest_heavy_atom_Å": 3.1, "bader_charge_of_the_bound_molecule_e": -0.54, "binding_energy_eV": {"r²SCAN+rVV10": -1.0, "rev-vdW-DF2": -0.79, "optB88-vdW": -0.98, "spread": "0.21 eV (21%)"}, "vibrations": "estimated", "desorption": {"log10_prefactor_per_second_at_400_C": 16.8, "log10_rate_constant_per_second": {"r²SCAN+rVV10": [8.5, 10.4, 11.6], "rev-vdW-DF2": [10.6, 12.0, 12.9], "optB88-vdW": [8.8, 10.6, 11.7], "spread": [2.1, 1.6, 1.3]}}}, "fastest_reaction_by_r²SCAN+rVV10_at_400_C": {"equation": "[C₆H₆N]* + MoCl₅ → Cl* + [C₆H₆N]MoCl₄, where the inhibitor's group is in square brackets", "doubts": ["Some of these results are doubtful; see the notes after them."], "sort": "an attack at the N that anchors the inhibitor, with a ligand going to the face's W", "lengths_at_its_top_Å": {"Mo–Cl, parting": 2.78, "Mo–N, forming": 2.78}, "barrier_eV": {"r²SCAN+rVV10": 1.05, "rev-vdW-DF2": 1.39, "optB88-vdW": 1.32, "spread": "0.34 eV (32%)"}, "top_eV": {"r²SCAN+rVV10": 0.04, "rev-vdW-DF2": 0.6, "optB88-vdW": 0.34, "spread": "0.56 eV"}, "reaction_energy_with_the_by_product_in_the_gas_eV": {"r²SCAN+rVV10": -0.33, "rev-vdW-DF2": -0.28, "optB88-vdW": -0.11, "spread": "0.22 eV (67%)"}, "vibrations": "estimated", "log10_prefactor_per_second_at_400_C": 12.4, "notes_on_the_results": {"doubts": ["Its saddle wasn't followed down to the reactants and the products.", "The surface without what leaves was built afresh from the undisturbed layer, which gave a lower form than the search's own. No path to that form was searched."]}}, "log10_rate_of_the_fastest_reaction_per_site_per_second": {"r²SCAN+rVV10": [-2.2, -1.8], "rev-vdW-DF2": [-5.2, -6.3, -5.2], "optB88-vdW": [-3.7, -4.4, -3.7]}, "other_reactions": [{"doubts": ["Its top is a structure with the precursor's bonds to the surface held as at the start of the learned potential's path, which was the highest point on its way in.", "Some of these results are doubtful; see the notes after them."], "notes_on_the_results": {"doubts": ["Its top is a constrained structure, and no saddle.", "At 400 °C its product mostly falls back.", "Its product is a neutral MoC₆H₆NCl₃ with no bond to the face or the layer, which could desorb. That wasn't calculated, so its rate isn't that of anything's staying, and leaves out any escape before that product falls back.", "Other bonds changed too, or an inhibitor was pushed up, and the energies include that."]}}], "notes_on_the_results": {"doubts": ["The bound precursor is partly or wholly an ion, with no bond to the face or the layer. Such ions repel, so this binding holds only for about one to a cell, and doesn't show that they would fill the sites. No hybrid checked that transfer of charge, which semilocal functionals tend to overstate."]}}, "SiO₂": "It wasn't calculated, since this layer isn't shown to stay at any of these temperatures, by any of the methods."}, "precursor_on_a_layer_with_one_molecule_missing": {"O-covered W": {"cell": "1.70 nm², with 173 atoms in the slab and its layer, 2×2 k-points and a cutoff of 540 eV", "not_searched": ["No further reaction was searched, since in the learned potential the precursor reacts freely with the face itself."], "whole_molecule": {"held_by": "bonding of its Cl to the face's W and hydrogen bonding of its Cl to an inhibitor's H", "shortest_distances_Å": {"its Cl to an inhibitor's H": 2.04, "its Cl to the face's W": 2.6}, "height_of_its_Mo_above_the_undisturbed_layer's_highest_heavy_atom_Å": -0.7, "bader_charge_of_the_bound_molecule_e": -0.77, "binding_energy_eV": {"r²SCAN+rVV10": -2.49, "rev-vdW-DF2": -1.92, "optB88-vdW": -2.19, "spread": "0.57 eV (23%)"}, "vibrations": "estimated", "desorption": {"log10_prefactor_per_second_at_400_C": 17.6, "log10_rate_constant_per_second": {"r²SCAN+rVV10": [-5.0, 0.1, 3.3], "rev-vdW-DF2": [0.5, 4.3, 6.7], "optB88-vdW": [-2.1, 2.3, 5.1], "spread": [5.5, 4.2, 3.4]}}}, "fastest_reaction_by_r²SCAN+rVV10_at_400_C": {"equation": "MoCl₅ → its products* (Mo–Cl parted)", "doubts": ["Some of these results are doubtful; see the notes after them."], "sort": "the reaction of a pose as DFT relaxed it", "reaction_energy_eV": {"r²SCAN+rVV10": -2.9, "rev-vdW-DF2": -2.03, "optB88-vdW": -2.26, "spread": "0.87 eV (30%)"}, "vibrations": "estimated", "notes_on_the_results": {"doubts": ["No barrier was found on the path to its product, so its rate is an upper limit.", "That nothing hinders its way from the gas is the learned potential's finding alone."]}}, "log10_rate_of_the_fastest_reaction_per_site_per_second": {"r²SCAN+rVV10": [4.1, 4.1, 3.3], "rev-vdW-DF2": [4.1, 0.6, -2.0], "optB88-vdW": [4.1, 2.3, -0.6], "spread": [0.0, 3.5, 5.3]}, "other_reactions": [{"equation": "MoCl₅ → MoCl₄* + Cl*", "doubts": ["Some of these results are doubtful; see the notes after them."], "r²SCAN+rVV10": {"top_eV": -2.22, "reaction_energy_eV": -2.58}, "notes_on_the_results": {"doubts": ["At 400 °C its product mostly falls back.", "Its saddle wasn't followed down to the reactants and the products."]}}]}, "SiO₂": "It wasn't calculated, since this layer isn't shown to stay at any of these temperatures, by any of the methods."}, "comparison": {"about": "These are calculated steps on ideal slabs, and no forecast of whether or where a film grows, even where the methods agree. A rule that we built on such steps called 22 of 50 published cases of selective deposition rightly (44%), where always saying “no selectivity” gets 25. What follows comes from the same states as the rates above. The precursor's uptake is how often an empty site gains it for at least a second. Where the bound molecule stays that long, every collision is assumed to count, less any that a calculated saddle before that state turns back. Otherwise it's the collisions times the chance of its likeliest reaction that leaves its central atom there. It has a range where a product can fall back or carry that atom off, or where the whole molecule, if it ignored its neighbours, would fill most sites but leaves within a second, as the further step that uses that state up takes a second or no time. Where r²SCAN+rVV10 has a by-product leave within that second, its calculated exit is the further step, and gives no range. By our own criterion the inhibitor stays where a lone molecule takes the layer's form within 100 s at 100 Pa, and then can't return to the gas within a second. A form that loses an H to a metal, or an acidic one to a bare metallic nitride's N or a metal's adsorbed O (whose hop to the metal is assumed), stays instead unless it's over 0.2 eV uphill in free energy, with that H adsorbed or gone as H₂ at 0.1 Pa, and always where we lack the H's energy. The layer is then taken to be complete, unless heat removes one of its molecules, or takes one over the top of a scission on a metal (other than a β hydrogen's), within a second, which may only thin it, and the precursor then has no rate. Nor has it where a form that wouldn't last crosses such a top, or loses one of two fragments other than H, sooner than it returns to the gas. Otherwise, where no form stays the surface is taken to be clean, though a few molecules may still break there, and where only another form does, whose layer wasn't calculated, the precursor has no rate. A layer is full by our own cut-off on what a further molecule gains, and a missing molecule's site is as it was before the inhibitor came. Further bonds, cross-links and reactions of a molecule's leftover ligands are left out, and only a few sorts of loss were searched. A form that has given off a by-product is assumed not to return, though on a hydroxylated oxide it might, by taking a neighbouring OH's proton.", "the_inhibitor's_fate": {"O-covered W": {"note": "These leave out its decomposition, which has no calculated rate.", "r²SCAN+rVV10": ["stays unless it decomposes", "stays unless it decomposes", "stays unless it decomposes"], "rev-vdW-DF2": ["stays unless it decomposes", "stays unless it decomposes", "stays unless it decomposes"], "optB88-vdW": ["stays unless it decomposes", "stays unless it decomposes", "stays unless it decomposes"]}, "SiO₂": {"r²SCAN+rVV10": ["reacts too slowly to stay", "reacts too slowly to stay", "reacts too slowly to stay"], "rev-vdW-DF2": ["reacts too slowly to stay", "reacts too slowly to stay", "reacts too slowly to stay"], "optB88-vdW": ["reacts too slowly to stay", "reacts too slowly to stay", "reacts too slowly to stay"], "HSE06-D3(BJ)": ["reacts too slowly to stay", "reacts too slowly to stay", "reacts too slowly to stay"], "ωB97M-V": ["reacts too slowly to stay", "reacts too slowly to stay", "reacts too slowly to stay"]}}, "log10_of_the_precursor's_uptake_on_O-covered W_over_that_on_SiO₂": {"without the inhibitor": {"r²SCAN+rVV10": [1.0, 1.8, 2.2], "rev-vdW-DF2": [2.0, 2.5, 2.8], "optB88-vdW": [0.0, 0.4, 1.0], "spread": [2.0, 2.1, 1.8]}}, "at_400_C": {"the inhibitor": "By r²SCAN+rVV10, on O-covered W the inhibitor stays unless it decomposes, and on SiO₂ it reacts too slowly to stay. On O-covered W the layer's form lasts only if the H that it loses is carried off. On O-covered W no rate is given for the layer's loss by heat or H₂. On SiO₂ the inhibitor would react in about 10^3.9 s, so a longer dose or a slightly lower barrier would leave some of it. On SiO₂ the inhibitor's own barrier is rough, as its top is no saddle.", "without the inhibitor": "By r²SCAN+rVV10, on O-covered W the precursor binds by 2.4 eV and stays, and is assumed to be taken up at every collision, which is an upper limit, as any barrier on its way in is left out. On SiO₂ the precursor is taken up by reacting (O–H* + MoCl₅ → O–MoCl₄* + HCl), at about 10^2 s⁻¹. On SiO₂ that reaction may have an easier way than the one that is given, so the rate may be too low. Its calculated uptake is at least tenfold faster on O-covered W by r²SCAN+rVV10 and rev-vdW-DF2, but within tenfold on the two by optB88-vdW. It's over 1 s⁻¹ on both by all 3 methods."}}, "run_times": {"about": "Measured hours of all the calculations that this pair draws on, most of which other records share. A card is a GPU.", "programs": ["dft", "dft", "PET-MAD-S 1.6.0", "simple-dftd3 1.7"], "r²SCAN+rVV10": {"core_hours": 2212.67}, "rev-vdW-DF2": {"core_hours": 202.9}, "optB88-vdW": {"core_hours": 214.58}, "HSE06-D3(BJ)": {"core_hours": 4.04, "card_hours": 0.14}, "ωB97M-V": {"core_hours": 6.77, "card_hours": 0.16}, "searches, and other runs": {"core_hours": 408.26, "card_hours": 0.21}}}